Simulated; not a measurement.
{"formula": "Sr5Mg4In", "space_group": "P4/mmm", "property": "optical response and colour of a metal", "method": {"name": "r²SCAN", "program": "dft", "known_error": "In our tests on 21 metals, its reflectance near 633 nm missed the measured one by 4 percentage points in the median, but by 19 to 28 in copper, TiN and AuAl₂, and in an earlier test by 38 in VN."}, "notes": ["The spectrum is that of independent particles, without local fields or spin–orbit coupling. The free electrons' damping isn't calculated, but taken as 0.1 eV. The transitions between bands are smeared by 0.1 eV, and their lifetimes, which would smooth peaks and dips, are left out.", "A reflectance is a flat surface's at normal incidence, and the colour is that of its mirror reflection in daylight. They and ε are means over polarisations. The film is free-standing and has that mean ε, and the sunlight is AM1.5G. The sphere is far smaller than the wavelength, and a value for a range is a mean over photon energy. The dip is the lowest clear local minimum from 390 to 750 nm, and its place is only rough.", "The lowest plasmon is taken as the first energy at which ε₁ rises through zero with an ε₂ under 2, or under 5 if that zero is sharp. The strongest peak of energy loss can lie far higher. Over 8 eV ε₁ often grazes zero, so the plasmon can be many eV wide, and another zero could have counted. Its energy hasn't been tested against measurement."], "structure": {"cell": {"a": 4.14, "c": 21.092}, "sites": [["Sr", "1a", 0, 0, 0], ["Sr", "2g", 0, 0, 0.2038], ["Sr", "2g", 0, 0, 0.4072], ["Mg", "2h", 0.5, 0.5, 0.1012], ["Mg", "2h", 0.5, 0.5, 0.3049], ["In", "1d", 0.5, 0.5, 0.5]], "relaxed_in": "r²SCAN", "starting_structure": "a calculated one from the Alexandria database"}, "values": {"unscreened_plasma_energy_of_free_electrons_eV": 4.12, "least_unscreened_plasma_energy_over_polarisations_eV": 3.67, "polarisation_of_plasmon_and_onset": "across c", "lowest_plasmon_eV": 9.45, "interband_onset_eV": null, "reflectance_percent": {"450 nm": 58, "550 nm": 63, "633 nm": 54, "650 nm": 54}, "permittivity_at_633_nm": {"ε1": -4.4, "ε2": 13}, "dip_in_reflectance": {"wavelength_nm": 660, "reflectance_percent": 53}, "interband_ε2": {"0.5 eV": 56, "0.75 eV": 19, "1 eV": 13, "1.25 eV": 13, "1.5 eV": 11, "2 eV": 13, "3 eV": 4.9, "5 eV": 1.7}, "plasmonic_quality_−ε1/ε2_at_633_nm": 0.35, "colour_CIELAB": {"L*": 82, "a*": -6, "b*": 3, "C*": 6}, "sunlight_absorbed_by_an_opaque_piece_percent": 35, "daylight_through_a_10_nm_film_percent": 37, "width_of_hyperbolic_range_eV": 0.0, "absorption_of_a_small_sphere_in_water_um2_per_um3": {"400 to 700 nm": 34, "700 to 1350 nm": 9.1}, "mean_interband_ε2_from_800_to_2500_nm": 18}, "ground_state": {"method": "r²SCAN", "program": "dft", "energy_above_hull_meV_per_atom": 54, "magnetic_order": "none"}, "notes_on_the_results": {"notes": ["The free electrons' plasma energy is 4.12 eV (4.3 across c and 3.7 along c). The plasmon is given for light polarised across c, where the crystal conducts best. With the transitions between bands, the lowest plasmon lies at 9.45 eV, where that polarisation's ε₁ rises through zero and ε₂, with the free electrons' part, is 0.22.", "For light polarised across c, the ε₂ of the transitions between bands is already over 1 at 0.3 eV, the lowest energy that is looked at, so no onset is given. A clear window, in which it stays under 1 just above the plasmon, is looked for only where the plasmon lies under 5 eV.", "At 633 nm, depending on the polarisation, it reflects 53% across c and 57% along c, a contrast of 4 points.", "Between 0.5 and 5 eV, a small sphere of it in water absorbs with its most prominent peak at 4.40 eV, where its cross-section for each volume is 176 μm² per μm³ and ε is −2.8 + 2.4i for the polarisation that absorbs most. The sphere's plasmon needs ε₁ near −3.5 and a small ε₂."]}, "run_times": {"this_property": ["r²SCAN single point with independent-particle optics (10 atoms, 162 k-points, 177 bands, k·p interpolation between the k-points): 2.0 min on 4 vCPUs (AMD EPYC)."]}}